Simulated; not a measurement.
{"material": "amorphous SiO₂/largely crystalline HfO₂ with an oxide layer of 75% Sr and 25% Ge", "family": "dipole layers between amorphous silica and largely crystalline hafnia", "design": {"dopant": "Ge", "codopant": "Sr", "share": 75}, "added_cations_1e14_per_cm2": {"Ge": 1.81, "Sr": 5.44}, "method": "Learned potentials made this structure. NEP89 quenched the two films, and PET-MAD relaxed them, and then, with every mass set to 25 u, melted the middle of the stack at 5000 K, held it at 3200 K for 4.5 ps, cooled it to 1400 K in 9 ps and then to 100 K, and relaxed it. r²SCAN at 500 eV (PAW, Γ point, dipole correction) then relaxed it for up to 12 steps, towards 0.12 eV/Å. Atoms tagged 0 stayed where the potentials put them, and those tagged 2 moved as one body. The undoped stacks' and crystalline oxides' values were calculated beforehand in the DFT code, with the same PAW files. A threshold shift is the vacuum step of a blank, which is the same stack with a layer of HfO₂, less this stack's.", "check_against_measurements": "This method missed its check: for six elements, differences between mean shifts were 0.32 V off, where 0.25 was allowed and predicting no change gives 0.44. That supports a large change's direction, and not its size. The other quantities are unchecked. No measured shift was compared for Ge. Measured with Sr alone, in other stacks: the most negative of five caps of unknown dose (Kirsch et al., Applied Physics Letters, 2008), whose shifts were 0.25 to 0.6 V in size (Sivasubramani et al., VLSI Symposium 2007).", "limits": "There is no silicon channel, gate metal or fixed charge, and the layer was put at the interface by hand. The potentials have no explicit long-range electrostatics. PET-MAD's energies favour large dipoles more than r²SCAN's do, so it probably exaggerates differences between layers. The slab's free faces can set its gap. The melt's height is fixed by an assumed volume for each oxide, which the added thickness mostly repeats.", "note": "This is one small glass. Its step scatters from glass to glass by 0.6 to 1.2 V, depending on the layer, so only the mean of many is a prediction. A state's shares are as the DFT code divides it among the atoms, and another division would give other shares.", "zero_of_the_shifts": "The blank only adds HfO₂ to HfO₂, which should shift nothing, yet its vacuum step lies 0.26 ± 0.05 V from that of the stack with no layer, for an unknown cause. So the zero of these shifts is unsure by about that much, and those from the blank were mostly more negative than the measured ones.", "threshold_shift_of_all_cells_V": {"mean": -0.923, "standard_error": 0.083, "cells": 128, "mean_from_the_stack_with_no_layer": -0.659}, "r2SCAN": {"vacuum_step_hafnia_less_silica_eV": -0.532, "slab_gap_eV": 4.224, "highest_filled_state_shares": {"O": 0.95, "Si": 0.0, "Hf": 0.04, "Sr": 0.0, "Ge": 0.0}, "lowest_empty_state_shares": {"O": 0.63, "Si": 0.1, "Hf": 0.08, "Sr": 0.1, "Ge": 0.1}, "threshold_shift_V": -0.89, "largest_force_left_eV_per_angstrom": 0.029, "dopants": {"Ge": {"effective_coordination_number": 3.96, "oxygen_bond_angstrom": 1.764, "share_of_its_oxygens_on_Si": 0.62, "share_of_its_oxygens_on_Hf": 0.25}, "Sr": {"effective_coordination_number": 5.64, "oxygen_bond_angstrom": 2.534, "share_of_its_oxygens_on_Si": 0.53, "share_of_its_oxygens_on_Hf": 0.6}}, "Si_O_Si_bridges": 41, "oxygens_on_one_Si": 14, "O_O_bonds": 0}, "structure_from_the_learned_potentials": {"cell_angstrom": [10.5, 10.5, 29.0], "elements": "O O Si O O O O O O Si Si O Si Si Si O O O Si O O O Si O O O Si Si O O Si O O O Si O Si O O Si O O O O O Si O Si O Si Si O O Si Si Si O O O O O Si O O O O Si Si O O O O Hf Hf O Hf O O Hf O Hf O O Hf Hf O Hf O Hf O O O O O O Hf O O O O O Hf O Hf O O Hf Hf O O Hf O O O O O O O O O Hf O O O O Hf O O Hf Hf Hf O O Hf O Hf Hf O O O O O Hf O O Sr O O Sr Sr Sr O Ge O O O Sr O O O Sr Ge", "tags": "100001000111110101000100000111101001000111011101100111001001000100101010111212121111222121222211111122111121212122212122121122121111222222221122111111111111111111", "positions_angstrom": [[5.572, 4.48, 10.167], [2.27, 1.735, 8.341], [4.449, 5.534, 6.143], [8.019, 7.15, 5.151], [8.524, 3.012, 6.375], [0.432, 4.662, 10.47], [5.318, 6.712, 5.402], [0.569, 9.319, 8.591], [6.514, 10.289, 7.641], [2.801, 1.727, 9.936], [2.241, 7.983, 11.863], [5.591, 8.972, 9.594], [0.55, 1.411, 11.965], [2.675, 7.701, 14.794], [6.81, 8.898, 8.458], [10.118, 0.294, 12.724], [5.598, 1.404, 5.778], [8.303, 9.054, 9.079], [6.651, 0.181, 6.043], [6.735, 7.722, 7.349], [9.37, 0.597, 7.794], [1.095, 4.249, 14.839], [8.494, 4.187, 7.488], [1.124, 5.967, 8.266], [9.398, 8.479, 6.842], [2.342, 7.92, 7.12], [1.857, 1.486, 6.753], [9.717, 3.625, 10.132], [4.179, 0.822, 10.294], [9.858, 6.987, 9.83], [9.849, 9.181, 12.798], [7.057, 4.287, 8.188], [2.843, 2.449, 15.479], [2.818, 5.676, 6.049], [5.484, 4.293, 8.533], [1.15, 2.336, 13.202], [4.62, 2.615, 6.276], [8.17, 0.663, 5.606], [8.886, 5.684, 7.072], [6.071, 5.431, 13.873], [6.67, 0.39, 20.064], [6.79, 4.618, 12.608], [1.88, 10.378, 6.521], [6.527, 4.754, 15.3], [10.005, 2.366, 11.121], [0.72, 6.138, 9.81], [4.791, 5.529, 7.739], [1.368, 2.602, 14.878], [8.26, 4.072, 10.684], [1.972, 9.331, 7.755], [1.638, 6.504, 6.8], [0.829, 8.618, 12.362], [2.885, 7.273, 13.178], [6.91, 4.922, 10.997], [9.27, 1.555, 6.471], [6.573, 7.714, 5.729], [1.896, 6.752, 10.794], [0.367, 1.914, 6.194], [4.869, 4.063, 5.544], [9.019, 5.998, 15.199], [4.868, 2.918, 7.877], [9.285, 6.987, 6.189], [3.149, 9.836, 8.747], [7.198, 6.495, 10.705], [9.59, 3.572, 8.516], [6.321, 9.27, 5.256], [4.172, 9.722, 9.98], [9.541, 9.507, 8.098], [1.647, 0.923, 10.906], [3.066, 2.214, 5.956], [2.965, 3.192, 10.474], [0.346, 6.641, 5.798], [4.692, 9.864, 19.724], [10.018, 1.977, 17.658], [10.396, 5.731, 20.147], [3.169, 0.794, 22.312], [4.754, 5.76, 18.001], [8.419, 9.886, 21.833], [7.65, 4.01, 16.907], [6.668, 7.481, 23.847], [8.612, 9.979, 19.761], [0.799, 3.104, 18.597], [1.232, 7.057, 15.175], [4.908, 4.569, 19.699], [10.169, 6.042, 22.323], [3.165, 4.667, 23.797], [8.422, 3.377, 23.42], [3.26, 3.43, 19.661], [4.92, 8.628, 23.417], [6.324, 6.036, 20.101], [1.42, 7.158, 22.031], [4.918, 1.912, 22.026], [4.919, 7.16, 22.029], [3.167, 9.918, 23.78], [7.93, 5.719, 17.977], [9.322, 6.926, 19.038], [3.141, 8.547, 20.032], [10.193, 0.63, 20.236], [0.957, 0.479, 18.023], [3.164, 5.925, 20.119], [10.167, 7.48, 23.846], [3.169, 6.041, 22.323], [4.909, 8.384, 18.261], [1.395, 9.767, 19.618], [7.084, 7.951, 16.318], [7.053, 2.14, 16.277], [6.668, 6.044, 22.32], [6.402, 6.993, 18.222], [10.173, 2.227, 23.84], [0.278, 1.692, 15.688], [8.419, 8.631, 23.418], [9.579, 3.864, 16.505], [8.424, 4.636, 21.84], [1.423, 1.911, 22.021], [1.414, 9.883, 21.833], [7.675, 8.209, 19.226], [6.671, 9.923, 23.789], [10.176, 8.614, 19.766], [4.924, 9.884, 21.834], [10.174, 4.67, 23.798], [3.136, 7.206, 18.434], [3.169, 2.224, 23.847], [5.002, 0.451, 17.947], [2.696, 9.299, 14.947], [4.915, 4.634, 21.841], [4.918, 3.377, 23.422], [5.82, 3.338, 18.374], [6.67, 4.67, 23.791], [1.568, 4.541, 19.679], [6.766, 1.51, 18.111], [0.301, 5.663, 16.243], [1.8, 5.574, 17.803], [8.418, 7.16, 22.029], [10.171, 0.792, 22.313], [6.669, 2.23, 23.843], [1.419, 8.627, 23.418], [6.669, 0.795, 22.315], [3.172, 7.478, 23.849], [10.168, 9.921, 23.788], [8.42, 1.911, 22.027], [4.518, 5.19, 13.694], [3.129, 0.565, 20.079], [1.422, 3.376, 23.419], [1.419, 4.632, 21.838], [8.722, 8.75, 11.73], [3.933, 4.644, 15.946], [8.342, 2.822, 18.503], [1.837, 8.573, 17.945], [0.495, 9.441, 16.147], [4.957, 9.376, 15.962], [2.96, 1.849, 17.916], [8.544, 0.328, 17.927], [8.788, 7.066, 11.237], [3.756, 7.126, 15.874], [9.46, 6.123, 12.482], [6.728, 6.959, 13.823], [2.698, 4.605, 12.223], [9.214, 8.741, 14.295], [10.075, 7.218, 17.313], [3.389, 8.89, 11.171], [9.185, 4.119, 13.56], [8.055, 7.416, 14.94]]}, "structure_after_r2SCAN": {"cell_angstrom": [10.5, 10.5, 29.0], "elements": "O O Si O O O O O O Si Si O Si Si Si O O O Si O O O Si O O O Si Si O O Si O O O Si O Si O O Si O O O O O Si O Si O Si Si O O Si Si Si O O O O O Si O O O O Si Si O O O O Hf Hf O Hf O O Hf O Hf O O Hf Hf O Hf O Hf O O O O O O Hf O O O O O Hf O Hf O O Hf Hf O O Hf O O O O O O O O O Hf O O O O Hf O O Hf Hf Hf O O Hf O Hf Hf O O O O O Hf O O Sr O O Sr Sr Sr O Ge O O O Sr O O O Sr Ge", "tags": "100001000111110101000100000111101001000111011101100111001001000100101010111212121111222121222211111122111121212122212122121122121111222222221122111111111111111111", "positions_angstrom": [[5.613, 4.542, 10.157], [2.27, 1.735, 8.341], [4.449, 5.534, 6.143], [8.019, 7.15, 5.151], [8.524, 3.012, 6.375], [0.44, 4.744, 10.48], [5.318, 6.712, 5.402], [0.569, 9.319, 8.591], [6.514, 10.289, 7.641], [2.889, 1.81, 9.885], [2.28, 8.105, 11.74], [5.61, 8.985, 9.586], [0.665, 1.557, 11.898], [2.684, 8.093, 14.585], [6.81, 8.898, 8.458], [10.271, 0.443, 12.696], [5.598, 1.404, 5.778], [8.3, 9.062, 9.063], [6.651, 0.181, 6.043], [6.735, 7.722, 7.349], [9.37, 0.597, 7.794], [1.216, 4.638, 14.534], [8.494, 4.187, 7.488], [1.124, 5.967, 8.266], [9.398, 8.479, 6.842], [2.342, 7.92, 7.12], [1.857, 1.486, 6.753], [9.748, 3.688, 10.116], [4.276, 0.9, 10.182], [9.887, 7.07, 9.78], [9.931, 9.344, 12.644], [7.057, 4.287, 8.188], [2.984, 2.858, 15.207], [2.818, 5.676, 6.049], [5.484, 4.293, 8.533], [1.261, 2.602, 13.019], [4.62, 2.615, 6.276], [8.17, 0.663, 5.606], [8.886, 5.684, 7.072], [6.143, 5.752, 13.707], [6.831, 0.944, 19.681], [6.878, 4.802, 12.557], [1.88, 10.378, 6.521], [6.499, 5.239, 15.207], [10.061, 2.398, 11.025], [0.733, 6.208, 9.799], [4.791, 5.529, 7.739], [1.491, 2.999, 14.664], [8.307, 4.143, 10.685], [1.972, 9.331, 7.755], [1.638, 6.504, 6.8], [0.855, 8.749, 12.13], [2.921, 7.454, 13.065], [6.966, 5.027, 10.941], [9.27, 1.555, 6.471], [6.573, 7.714, 5.729], [1.954, 6.849, 10.693], [0.367, 1.914, 6.194], [4.869, 4.063, 5.544], [8.977, 6.18, 15.111], [4.868, 2.918, 7.877], [9.285, 6.987, 6.189], [3.149, 9.836, 8.747], [7.259, 6.585, 10.568], [9.59, 3.572, 8.516], [6.321, 9.27, 5.256], [4.22, 9.794, 9.93], [9.541, 9.507, 8.098], [1.773, 1.023, 10.88], [3.066, 2.214, 5.956], [3.076, 3.293, 10.355], [0.346, 6.641, 5.798], [4.88, 10.404, 19.356], [10.196, 2.449, 17.498], [10.6, 6.276, 19.801], [3.358, 1.359, 21.948], [4.924, 6.279, 17.695], [8.608, 10.451, 21.469], [7.883, 4.574, 16.651], [6.857, 8.046, 23.482], [8.751, 10.52, 19.409], [1.01, 3.552, 18.415], [1.216, 7.513, 14.92], [5.115, 5.091, 19.354], [10.358, 6.607, 21.959], [3.354, 5.233, 23.433], [8.611, 3.942, 23.056], [3.475, 3.975, 19.336], [5.109, 9.194, 23.053], [6.491, 6.589, 19.787], [1.609, 7.723, 21.667], [5.107, 2.478, 21.662], [5.108, 7.725, 21.664], [3.356, 10.483, 23.416], [8.074, 6.221, 17.781], [9.447, 7.456, 18.779], [3.327, 9.092, 19.659], [10.339, 1.208, 19.823], [1.202, 0.957, 17.684], [3.342, 6.468, 19.771], [10.356, 8.045, 23.482], [3.358, 6.606, 21.959], [5.052, 8.91, 17.888], [1.57, 10.26, 19.275], [7.148, 8.332, 15.999], [7.38, 2.71, 15.89], [6.857, 6.609, 21.956], [6.546, 7.526, 17.901], [10.362, 2.792, 23.476], [0.364, 2.152, 15.46], [8.608, 9.197, 23.054], [9.856, 4.311, 16.411], [8.613, 5.201, 21.476], [1.612, 2.477, 21.657], [1.604, 10.449, 21.469], [7.804, 8.77, 18.882], [6.86, 10.489, 23.425], [10.318, 9.161, 19.434], [5.113, 10.45, 21.47], [10.363, 5.235, 23.434], [3.297, 7.722, 18.074], [3.358, 2.789, 23.482], [5.175, 0.952, 17.54], [2.736, 9.694, 14.592], [5.104, 5.199, 21.477], [5.107, 3.942, 23.058], [5.987, 3.843, 17.986], [6.858, 5.236, 23.427], [1.766, 5.058, 19.375], [6.943, 2.019, 17.675], [0.443, 6.072, 16.033], [1.982, 6.002, 17.455], [8.607, 7.726, 21.665], [10.36, 1.358, 21.949], [6.858, 2.795, 23.478], [1.608, 9.193, 23.054], [6.858, 1.36, 21.951], [3.36, 8.043, 23.485], [10.357, 10.487, 23.424], [8.609, 2.477, 21.663], [4.598, 5.524, 13.478], [3.33, 1.097, 19.728], [1.611, 3.942, 23.055], [1.608, 5.198, 21.474], [8.773, 8.94, 11.595], [4.032, 5.083, 15.76], [8.466, 3.291, 18.256], [1.905, 9.002, 17.636], [0.52, 9.913, 15.896], [5.008, 9.838, 15.582], [3.152, 2.363, 17.643], [8.72, 0.804, 17.543], [8.8, 7.229, 11.169], [3.752, 7.59, 15.709], [9.471, 6.332, 12.443], [6.835, 7.251, 13.532], [2.808, 4.748, 12.124], [9.303, 8.932, 14.124], [10.166, 7.64, 17.029], [3.458, 9.014, 11.137], [9.283, 4.258, 13.469], [8.125, 7.658, 14.702]]}, "run_times": ["melt and quench of 2 cells with the learned potential PET-MAD, 64 runs (162 atoms): 2,434 to 6,188 s each on 4 vCPUs (AMD EPYC, Intel Xeon).", "r²SCAN relaxation, 128 runs (162 atoms): 106 to 1,242 s each on 16 vCPUs (AMD EPYC, Intel Xeon).", "HSE06 single point, 4 runs (162 atoms): 413 to 866 s each on 16 vCPUs (AMD EPYC, Intel Xeon)."]}